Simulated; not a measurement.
{"material": "amorphous La₀.₉Hf₀.₁O₀.₉₄N₀.₄ on Ge", "family": "amorphous insulators on silicon, germanium and other cubic channels", "design": {"channel": "Ge", "host": "La", "guest": "Hf", "share": 0.1, "nitrogen": 0.3}, "what": "one cell of amorphous La₀.₉Hf₀.₁O₀.₉₄N₀.₄", "formula": "Hf4La36N16O38", "method": "Quenched from the melt with the learned potential PET-MAD, which also gave the vibrations, and relaxed with its cell in r²SCAN (our DFT code). The gap with vibrations is from one snapshot, so its difference from the gap at rest is noisy. A gap is at Γ. It passes over one filled level for every 20 anions, and up to as many empty ones that are spread over fewer than ten atoms. The optical permittivity is from r²SCAN in VASP.", "check_against_measurements": {"summary": "This method failed its check, against internal photoemission from one group on 12 channels and photoemission from seven groups on silicon. Between channels, a change in the insulator's conduction edge over the channel's valence edge was 0.68 eV off (root mean square), where 0.5 was allowed and predicting no change gives 0.70. A change of insulator was 0.69 eV off for electrons, against 0.64, and 0.87 for holes, against 0.92. Without silica, both were about twice as far off as predicting no change. Against internal photoemission, the conduction edges of insulators other than silica lay 0.5 eV too low on silicon, on average, and 0.5 eV too high on germanium. Barriers for holes were 0.7 eV too high on average, and Al₂O₃'s and HfO₂'s on silicon 0.9 to 2.3 eV too high. Nine of the alloy channels weren't compared, SiGe among them. The channel's gap, which the barrier for electrons subtracts, is unchecked, as are the density, the permittivity and the bonds.", "properties": {}}, "caveats": ["By our own rule, a cell is partly crystallised if its cations' strongest Bragg peak is over half a perfect crystal's. Glassy ones have 0.15 to 0.4 of it, and some lie between.", "The hybrid's gaps of these glasses can miss those of real films by about 2 eV either way. Silica's is 9.9 eV against a measured 8.9 (Afanas'ev and Stesmans, 2000)."], "quench_ps": 14.4, "partly_crystallised": false, "density_g_cm3": 6.053, "optical_permittivity_zz": 4.868, "gap_ev": {"r2scan": 2.036, "hse06": 2.75, "dielectric_dependent_pbe0": 3.166, "dielectric_dependent_pbe0_with_vibrations": 3.153}, "cations": {"Hf": {"anions_around": 4.75, "median_bond_angstrom": 2.063}, "La": {"anions_around": 5.667, "median_bond_angstrom": 2.447}}, "largest_force_left_ev_angstrom": 0.056, "structure_from_learned_potential": {"lattice_angstrom": [[12.12, 0.0, 0.0], [0.0, 12.12, 0.0], [0.0, 0.0, 12.12]], "sites_fractional": [["La", 0.3176, 0.2846, 0.3133], ["O", 0.147, 0.4387, 0.7176], ["La", 0.9334, 0.1408, 0.4045], ["La", 0.6702, 0.8633, 0.3084], ["O", 0.5929, 0.7026, 0.3757], ["La", 0.2263, 0.7063, 0.3988], ["La", 0.383, 0.8922, 0.1039], ["O", 0.1931, 0.9996, 0.7446], ["O", 0.6447, 0.8138, 0.8631], ["La", 0.3369, 0.1225, 0.7981], ["O", 0.6747, 0.2952, 0.0916], ["O", 0.4633, 0.4054, 0.3796], ["O", 0.8219, 0.9126, 0.6486], ["La", 0.7596, 0.2334, 0.9207], ["O", 0.7367, 0.1169, 0.766], ["La", 0.0357, 0.3119, 0.8459], ["O", 0.4423, 0.6998, 0.0966], ["Hf", 0.8441, 0.3213, 0.6065], ["O", 0.5902, 0.6146, 0.6091], ["N", 0.4225, 0.0342, 0.9697], ["O", 0.8342, 0.6587, 0.6432], ["La", 0.6809, 0.0311, 0.5916], ["N", 0.9921, 0.2409, 0.6478], ["La", 0.0133, 0.4535, 0.347], ["La", 0.9806, 0.2292, 0.1331], ["La", 0.8718, 0.9681, 0.0511], ["O", 0.6768, 0.4845, 0.3275], ["La", 0.5581, 0.1369, 0.1309], ["N", 0.5758, 0.9287, 0.4675], ["N", 0.8898, 0.314, 0.2869], ["O", 0.5243, 0.9567, 0.215], ["La", 0.116, 0.9302, 0.2189], ["N", 0.6496, 0.3851, 0.5807], ["N", 0.2365, 0.2883, 0.9209], ["La", 0.3098, 0.4388, 0.8129], ["O", 0.5546, 0.2255, 0.9024], ["N", 0.7567, 0.7933, 0.1344], ["N", 0.902, 0.4526, 0.5189], ["La", 0.4624, 0.4696, 0.5561], ["La", 0.5903, 0.9995, 0.8708], ["O", 0.5201, 0.1778, 0.3264], ["La", 0.64, 0.6969, 0.0179], ["Hf", 0.2843, 0.6395, 0.0967], ["O", 0.2229, 0.5212, 0.1938], ["O", 0.9978, 0.8079, 0.1181], ["Hf", 0.8883, 0.7316, 0.2182], ["O", 0.5016, 0.0694, 0.7062], ["O", 0.0026, 0.0113, 0.5427], ["La", 0.2618, 0.1368, 0.0589], ["O", 0.527, 0.4511, 0.817], ["N", 0.9392, 0.1662, 0.9393], ["N", 0.8376, 0.7625, 0.3764], ["La", 0.9886, 0.6102, 0.9974], ["N", 0.0441, 0.4267, 0.0074], ["O", 0.9474, 0.919, 0.8711], ["O", 0.1098, 0.8647, 0.4014], ["O", 0.3906, 0.6204, 0.4564], ["La", 0.5584, 0.2648, 0.7157], ["N", 0.7795, 0.1821, 0.5078], ["La", 0.7746, 0.4452, 0.1689], ["N", 0.3662, 0.305, 0.6807], ["N", 0.921, 0.5718, 0.1963], ["O", 0.7044, 0.0592, 0.0174], ["N", 0.9553, 0.0494, 0.2167], ["La", 0.1778, 0.2911, 0.5822], ["La", 0.4949, 0.7686, 0.5379], ["N", 0.1691, 0.2723, 0.175], ["La", 0.4254, 0.0225, 0.3822], ["La", 0.9329, 0.0638, 0.7281], ["O", 0.6009, 0.5249, 0.1083], ["La", 0.0096, 0.5636, 0.6553], ["O", 0.1891, 0.9517, 0.0317], ["La", 0.6933, 0.5253, 0.7513], ["La", 0.9496, 0.8199, 0.513], ["La", 0.5065, 0.3858, 0.0097], ["O", 0.3318, 0.4968, 0.0052], ["La", 0.5065, 0.5688, 0.279], ["O", 0.2544, 0.7624, 0.2128], ["O", 0.823, 0.3747, 0.7702], ["O", 0.7876, 0.6118, 0.914], ["O", 0.2636, 0.139, 0.4679], ["O", 0.1814, 0.3814, 0.423], ["La", 0.191, 0.9809, 0.5463], ["O", 0.3288, 0.8576, 0.485], ["O", 0.1815, 0.6896, 0.9835], ["O", 0.0112, 0.6961, 0.8138], ["La", 0.1274, 0.8553, 0.883], ["La", 0.656, 0.301, 0.3971], ["Hf", 0.1964, 0.3969, 0.0668], ["O", 0.0761, 0.6591, 0.5118], ["La", 0.7488, 0.5938, 0.4737], ["O", 0.2985, 0.0287, 0.2263], ["O", 0.4084, 0.2667, 0.1296], ["La", 0.8288, 0.7802, 0.7937]]}, "structure_after_r2scan": {"lattice_angstrom": [[11.95, -0.073, 0.053], [-0.073, 12.473, 0.216], [0.053, 0.216, 12.053]], "sites_fractional": [["La", 0.3213, 0.275, 0.3181], ["O", 0.1498, 0.441, 0.7146], ["La", 0.9493, 0.1485, 0.4096], ["La", 0.6764, 0.8646, 0.3046], ["O", 0.5977, 0.7051, 0.3721], ["La", 0.2302, 0.7171, 0.4102], ["La", 0.3778, 0.8916, 0.1081], ["O", 0.1876, 0.9944, 0.7512], ["O", 0.6394, 0.8156, 0.8604], ["La", 0.3347, 0.1132, 0.8063], ["O", 0.6795, 0.2944, 0.0906], ["O", 0.4603, 0.4035, 0.3738], ["O", 0.8165, 0.9195, 0.6473], ["La", 0.7591, 0.23, 0.9179], ["O", 0.7329, 0.1189, 0.7641], ["La", 0.0361, 0.3091, 0.8439], ["O", 0.4371, 0.7001, 0.1003], ["Hf", 0.8466, 0.3248, 0.6037], ["O", 0.5961, 0.6048, 0.6053], ["N", 0.423, 0.0285, 0.968], ["O", 0.8398, 0.6673, 0.6346], ["La", 0.6786, 0.0376, 0.5864], ["N", 0.9933, 0.2404, 0.6506], ["La", 0.0234, 0.4515, 0.3291], ["La", 0.9676, 0.2278, 0.1353], ["La", 0.8705, 0.971, 0.0495], ["O", 0.6781, 0.488, 0.3264], ["La", 0.5568, 0.134, 0.1288], ["N", 0.5856, 0.9252, 0.4671], ["N", 0.8879, 0.3234, 0.2835], ["O", 0.5228, 0.9553, 0.217], ["La", 0.1098, 0.9303, 0.2232], ["N", 0.659, 0.3764, 0.5788], ["N", 0.2331, 0.2941, 0.9258], ["La", 0.3128, 0.435, 0.8132], ["O", 0.5499, 0.2236, 0.9098], ["N", 0.7507, 0.7893, 0.1288], ["N", 0.912, 0.4565, 0.5205], ["La", 0.4685, 0.4648, 0.5507], ["La", 0.5926, 0.997, 0.8699], ["O", 0.5253, 0.1736, 0.3328], ["La", 0.633, 0.6944, 0.0136], ["Hf", 0.2768, 0.6369, 0.1], ["O", 0.1923, 0.5216, 0.1873], ["O", 0.9968, 0.8173, 0.1095], ["Hf", 0.8877, 0.7315, 0.2067], ["O", 0.4948, 0.0719, 0.7087], ["O", 0.0088, 0.0156, 0.5452], ["La", 0.2529, 0.1406, 0.0657], ["O", 0.5341, 0.4437, 0.8183], ["N", 0.9376, 0.1641, 0.9409], ["N", 0.8489, 0.76, 0.368], ["La", 0.988, 0.6014, 0.9914], ["N", 0.033, 0.4194, 0.0059], ["O", 0.9367, 0.9187, 0.8711], ["O", 0.1158, 0.8727, 0.4075], ["O", 0.3927, 0.6198, 0.4585], ["La", 0.5564, 0.2644, 0.7214], ["N", 0.7893, 0.1843, 0.5028], ["La", 0.7739, 0.448, 0.1633], ["N", 0.3677, 0.3123, 0.6793], ["N", 0.9174, 0.5767, 0.186], ["O", 0.7014, 0.0591, 0.0188], ["N", 0.951, 0.0496, 0.2223], ["La", 0.1796, 0.295, 0.5846], ["La", 0.5061, 0.7618, 0.5362], ["N", 0.1596, 0.2723, 0.1771], ["La", 0.4304, 0.0164, 0.3831], ["La", 0.9334, 0.0639, 0.727], ["O", 0.5957, 0.5215, 0.1061], ["La", 0.0119, 0.5689, 0.6597], ["O", 0.1862, 0.9579, 0.0349], ["La", 0.6994, 0.5212, 0.7491], ["La", 0.9476, 0.8257, 0.512], ["La", 0.5046, 0.3826, 0.0129], ["O", 0.3303, 0.4964, 0.0143], ["La", 0.5097, 0.5713, 0.2787], ["O", 0.2471, 0.7553, 0.2148], ["O", 0.828, 0.375, 0.7678], ["O", 0.781, 0.6107, 0.9082], ["O", 0.2652, 0.1385, 0.4716], ["O", 0.1822, 0.3716, 0.4163], ["La", 0.1973, 0.981, 0.5526], ["O", 0.3371, 0.8551, 0.4923], ["O", 0.1828, 0.6914, 0.9822], ["O", 0.0069, 0.7012, 0.8158], ["La", 0.1183, 0.8571, 0.8946], ["La", 0.6646, 0.3002, 0.3915], ["Hf", 0.1878, 0.3965, 0.0681], ["O", 0.0854, 0.6836, 0.5357], ["La", 0.7613, 0.5918, 0.4655], ["O", 0.2977, 0.0281, 0.2292], ["O", 0.4063, 0.2576, 0.1309], ["La", 0.8248, 0.7804, 0.7895]]}, "run_times": ["r²SCAN and HSE06 on the channel's crystal in our DFT code (8 atoms): 44 s on 16 vCPUs (Intel Xeon).", "melt, quench and vibrations of the glass with PET-MAD, 6 runs (94 atoms): 1,644 to 1,760 s each on 4 vCPUs (AMD EPYC).", "r²SCAN relaxation of the glass in our DFT code, 6 runs (94 atoms): 402 to 1,306 s each on 16 vCPUs (AMD EPYC, Intel Xeon).", "levels of the glass in our DFT code, once with HSE06 and twice with dielectric-dependent PBE0, 6 runs (94 atoms): 404 to 981 s each on 16 vCPUs (AMD EPYC, Intel Xeon).", "melt and quench of the insulator on the channel with PET-MAD, 10 runs (217 atoms): 721 to 1,176 s each on 16 vCPUs (AMD EPYC, Intel Xeon).", "r²SCAN relaxation of the stack in our DFT code, 10 runs (217 atoms): 550 to 1,629 s each on 16 vCPUs (AMD EPYC, Intel Xeon)."]}